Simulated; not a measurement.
{"formula": "Ca4Ag3Sn", "space_group": "R-3m", "property": "plasma frequency and Fermi velocity", "method": {"name": "r²SCAN", "program": "The DFT code and BoltzTraP2 26.3.1", "known_error": "In our tests on 28 metals, its plasma frequencies missed the measured ones by 13% in the median and were mostly too high, most of all in the magnets Fe and FeSn, at 1.7 and 2.6 times the measured."}, "notes": ["BoltzTraP2 interpolated the bands from 290 irreducible k-points. The sums over the Fermi surface are at 300 K, without spin–orbit coupling. The plasma frequency is Drude's, unscreened. All electrons are taken to have one mean free path λ, which isn't calculated. Correlations that make electrons heavier are left out."], "structure": {"cell": {"a": 5.236, "c": 26.068}, "sites": [["Ca", "6c", 0, 0, 0.1232], ["Ca", "6c", 0, 0, 0.374], ["Ag", "3a", 0, 0, 0], ["Ag", "6c", 0, 0, 0.2521], ["Sn", "3b", 0, 0, 0.5]], "relaxed_in": "r²SCAN", "starting_structure": "a calculated one from the Alexandria database"}, "values": {"plasma_frequency_eV": 4.14, "rms_fermi_velocity_1e5_m_per_s": 6.26, "resistivity_times_mean_free_path_1e-16_ohm_m2": 19.9, "lowest_plasma_frequency_eV": 4.1, "highest_plasma_frequency_eV": 4.2, "resistivity_times_mean_free_path_along_best_axis_1e-16_ohm_m2": 19.6, "resistivity_times_mean_free_path_along_worst_axis_1e-16_ohm_m2": 20.5}, "ground_state": {"method": "r²SCAN", "program": "dft", "energy_above_hull_meV_per_atom": 35, "magnetic_order": "none"}, "notes_on_the_results": {"notes": ["The plasma frequency is 4.10 eV in the ab plane and 4.20 along c, with a root mean square of 4.14. On their own k-mesh, these sums have 0.43 states per eV and atom at the Fermi level.", "The resistivity times λ is 19.6 × 10⁻¹⁶ Ω m² in the ab plane and 20.5 along c, with a harmonic mean of 19.9."]}, "run_times": {"this_property": ["r²SCAN single point with band energies (8 atoms, 256 k-points, bands at 48 k-points): 16 s on 4 vCPUs (AMD EPYC).", "r²SCAN single point with band energies, 4 runs (8 atoms, 256 k-points): from 10 s (bands at 132 k-points) to 13 s (bands at 320 k-points) on 16 vCPUs (AMD EPYC), summing to 46 s.", "BoltzTraP2, band interpolation and Boltzmann transport, 3 runs (8 atoms, 4 bands): from 5 s (48 irreducible k-points) to 7 s (132 irreducible k-points) on 4 vCPUs (AMD EPYC), summing to 18 s.", "Together these used 15 vCPU-minutes."]}}